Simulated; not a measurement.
{"formula": "C7H4O3Pb", "space_group": "P2_1/c", "property": "spin–orbit splittings at the band edges", "method": {"name": "r²SCAN with spin–orbit coupling", "program": "dft", "known_error": "In our tests on 11 semiconductors with no atom heavier than tellurium, r²SCAN's split-off energies were typically 5% under the measured ones (in Carrier and Wei, arXiv:cond-mat/0403409), while its gaps are usually too narrow, and its spin splittings have had only one test against measurement (Sakano et al., arXiv:1205.3005)."}, "notes": ["The bands, and so the gap, were made self-consistent with spin–orbit coupling, with no atom moved.", "The crystal has an inversion, which with time reversal keeps every level twofold, so no band's spins are split.", "Coordinates of k are in the reciprocal axes of the conventional cell.", "The remaining notes are on the crystal's structure and ground state.", "The gap in r²SCAN+rVV10 is typically 20 to 30% too narrow, by our tests."], "values": {"r²SCAN_gap_without_the_coupling_eV": 2.9, "r²SCAN_gap_with_the_coupling_eV": 2.87, "valence_top_at": "near k = (0.04, 0, 0.37)", "conduction_bottom_at": "Γ", "valence_spin_splitting_meV": 0, "valence_spin_splitting_coefficient_α_eV_Å": 0, "conduction_spin_splitting_meV": 0, "conduction_spin_splitting_coefficient_α_eV_Å": 0}, "structure": {"cell": {"a": 5.662, "b": 18.316, "c": 6.898, "beta": 111.57}, "sites": [["Pb", "4e", 0.1577, 0.0484, 0.324], ["H", "4e", 0.0666, 0.7589, 0.5191], ["H", "4e", 0.2477, 0.6671, 0.798], ["H", "4e", 0.3361, 0.6576, 0.3558], ["H", "4e", 0.3895, 0.2537, 0.2087], ["C", "4e", 0.0476, 0.666, 0.6999], ["C", "4e", 0.0545, 0.217, 0.9562], ["C", "4e", 0.1025, 0.1108, 0.762], ["C", "4e", 0.3113, 0.2143, 0.0841], ["C", "4e", 0.3653, 0.1096, 0.8875], ["C", "4e", 0.4576, 0.5562, 0.6475], ["C", "4e", 0.4632, 0.1606, 0.0488], ["O", "4e", -0.0065, 0.0622, 0.6129], ["O", "4e", 0.2551, 0.539, 0.5033], ["O", "4e", 0.4893, 0.0296, 0.6694]], "relaxed_in": "r²SCAN+rVV10", "starting_structure": "a measured one from the Crystallography Open Database"}, "ground_state": {"method": "r²SCAN+rVV10", "program": "dft", "energy_above_hull_meV_per_atom": 166, "magnetic_order": "none"}, "notes_on_the_results": {"notes": ["Without the coupling, neither edge is a threefold level that lies clear of the other bands, so no split-off energy is given.", "The remaining notes are on the crystal's structure and ground state.", "Its volume ends 5% smaller than in the measured structure from which it began. The calculation leaves out thermal and zero-point expansion."]}, "run_times": {"this_property": ["r²SCAN single point, 2 runs (60 atoms): 11 s (16 k-points) and 25 s (54 k-points) on 16 vCPUs (AMD EPYC).", "r²SCAN single point with band energies, 3 runs (60 atoms, 16 k-points): from 15 s (bands at 20 k-points) to 27 s (bands at 52 k-points) on 16 vCPUs (AMD EPYC), summing to 58 s.", "r²SCAN+SOC single point with band energies (60 atoms, 16 k-points, with a search for the band edges over many further k-points): 35 s on 16 vCPUs (AMD EPYC).", "Together these used 34 vCPU-minutes."]}}